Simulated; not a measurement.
{"formula": "C16H22N10O10", "space_group": "P-1", "property": "effective masses", "method": {"name": "r²SCAN+rVV10 without spin–orbit coupling or phonons, as the bare bands' conductivity masses, averaged over each edge's carriers at 300 K", "program": "The DFT code and BoltzTraP2 26.3.1"}, "notes": ["A carrier's mass is the harmonic mean over directions.", "The distance to the next band is the least at one k-point, among the states within 0.1 eV of the edge.", "A density-of-states mass gives the effective density of states at 300 K, and can lie under the conductivity mass where a band isn't parabolic.", "Values are capped at 50 mₑ. A heavier mass is only rough, and the interpolation's noise can make it far too light.", "Coordinates of k are in the reciprocal axes of the conventional cell.", "The remaining notes are on the crystal's structure and ground state.", "In a crystal of molecules, the gap in r²SCAN+rVV10 was typically 35 to 45% narrower than by G₀W₀ in our tests."], "caution": "Some of these results are doubtful; see the notes after them.", "values": {"electron_mass_mₑ": 30, "electron_masses_by_direction_mₑ": {"at 6° from a": 19, "at 8° from the normal to the ab plane": 28, "at 7° from b": "over 50"}, "electron_density_of_states_mass_mₑ": 14, "effective_density_of_conduction_states_at_300_K_per_cm3": 1.4e+21, "conduction_bottom_at": "zone-boundary point k = (0.5, 0, 0)", "distance_to_the_next_conduction_band_eV": 0.1, "hole_mass_mₑ": 44, "hole_masses_by_direction_mₑ": {"along a": 20, "at 7° from the normal to the ac plane": "over 50", "at 10° from c": "over 50"}, "hole_density_of_states_mass_mₑ": 19, "effective_density_of_valence_states_at_300_K_per_cm3": 2.1e+21, "valence_top_at": "Γ", "distance_to_the_next_valence_band_eV": 0.0}, "structure": {"cell": {"a": 5.888, "b": 7.645, "c": 12.126, "alpha": 71.83, "beta": 81.51, "gamma": 86.11}, "sites": [["C", "2i", 0.1871, 0.3401, 0.4645], ["C", "2i", 0.2351, 0.2558, 0.0529], ["C", "2i", 0.2478, 0.6615, 0.4709], ["C", "2i", 0.2455, 0.1166, 0.0014], ["C", "2i", 0.2572, 0.4365, 0.9803], ["C", "2i", 0.2767, 0.1544, 0.8806], ["C", "2i", 0.2865, 0.4726, 0.8608], ["C", "2i", 0.2929, 0.0129, 0.8196], ["H", "2i", 0.1594, 0.0344, 0.7628], ["H", "2i", 0.2095, 0.2245, 0.1473], ["H", "2i", 0.2301, -0.026, 0.0548], ["H", "2i", 0.2312, 0.313, 0.5528], ["H", "2i", 0.2501, 0.5497, 0.0166], ["H", "2i", 0.2761, 0.8769, 0.8841], ["H", "2i", 0.3085, 0.2699, 0.4148], ["H", "2i", 0.3044, 0.6083, 0.7976], ["H", "2i", 0.3412, 0.7772, 0.4087], ["H", "2i", 0.3504, 0.5856, 0.5392], ["H", "2i", 0.4576, 0.0192, 0.7637], ["O", "2i", 0.0924, 0.1019, 0.3542], ["O", "2i", 0.1821, 0.4923, 0.241], ["O", "2i", 0.1941, 0.7733, 0.2469], ["O", "2i", 0.2765, 0.8662, 0.5965], ["O", "2i", 0.3218, 0.3739, 0.6986], ["N", "2i", 0.0379, 0.7304, 0.5282], ["N", "2i", 0.074, 0.8354, 0.5952], ["N", "2i", 0.1907, 0.5391, 0.4112], ["N", "2i", 0.1902, 0.6065, 0.2919], ["N", "2i", 0.295, 0.3341, 0.8121]], "relaxed_in": "r²SCAN+rVV10", "starting_structure": "a measured one from the Crystallography Open Database"}, "ground_state": {"method": "r²SCAN+rVV10", "program": "dft", "energy_above_hull_meV_per_atom": 510, "magnetic_order": "none"}, "notes_on_the_results": {"notes": ["Electrons, whose edge lies at the zone-boundary point k = (0.5, 0, 0): 18.7 mₑ at 6° from a, 27.5 at 8° from the normal to the ab plane and 110 at 7° from b, with a harmonic mean of 30.4. Their density-of-states mass, with all bands and valleys, is 14.5 mₑ. At the edge's own wavevector, the next band lies 0.28 eV higher. Among the states within 0.1 eV of the edge, that vertical distance falls to about 0.10 eV.", "Holes, whose edge lies at Γ: 19.9 mₑ along a, 82 at 7° from the normal to the ac plane and 190 at 10° from c, with a harmonic mean of 44.2. Their density-of-states mass, with all bands and valleys, is 19.2 mₑ. At the edge's own wavevector, the next band lies 0.02 eV lower. Among the states within 0.1 eV of the edge, that vertical distance falls to zero.", "HSE06 puts the conduction bottom at zone-boundary point k = (0, 0.5, 0.5), so the electrons' masses may differ from these."], "on_the_method": {"known_error": "We have no test on crystals of molecules or on bands as narrow as its electrons' and holes', whose masses depend strongly on the functional, and whose real carriers often hop as small polarons."}}, "run_times": {"this_property": ["r²SCAN+rVV10 single point with band energies, 5 runs (58 atoms, 24 k-points): from 5 s (bands at 2 k-points) to 80 s (bands at 320 k-points) on 16 vCPUs, summing to 3.6 min.", "BoltzTraP2, band interpolation and Boltzmann transport (58 atoms, 6 bands, 123 irreducible k-points): 8 s on 4 vCPUs (AMD EPYC).", "Together these used 58 vCPU-minutes."]}}